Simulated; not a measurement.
{"formula": "Mn2TaGa", "space_group": "Fm-3m", "property": "Bader charges", "method": {"name": "r²SCAN, with Bader's analysis of the density", "program": "our DFT code", "known_error": "In our tests on over 100 crystals, our DFT code's and VASP's mean charges of an element differed by 0.01 e in the median, and by about 0.3 e at most, in perchlorates, where our DFT code's match a calculation with all the electrons."}, "notes": ["A Bader charge is not an oxidation state: in a salt it's usually smaller, and in an alloy it also counts how the atoms share the space.", "Our own script averages the atoms' charges, and gives any maximum of the density on a bond between two like atoms of a non-metal or metalloid to those atoms.", "Electrons between the atoms, as in an electride, count as an atom's unless the density has a maximum there.", "The values leave out spin–orbit coupling.", "The remaining notes are on the crystal's structure and ground state.", "The magnetic orders were compared without spin–orbit coupling, which is strong on Ta, and can change which is lowest.", "r²SCAN can give a metal moments that are too large, or that the real one lacks, and can choose the wrong order.", "r²SCAN's large moments on Mn made several metals' volumes over 5% too large in our tests."], "values": {"mean_charges_e": {"Mn": 0.02, "Ta": 0.38, "Ga": -0.43}, "mean_basin_volumes_Å3": {"Mn": 13.0, "Ta": 16.8, "Ga": 15.5}}, "structure": {"cell": {"a": 6.152}, "sites": [["Mn", "8c", 0.25, 0.25, 0.25], ["Ta", "4a", 0, 0, 0], ["Ga", "4b", 0.5, 0.5, 0.5]], "relaxed_in": "r²SCAN", "starting_structure": "a calculated one from the Alexandria database"}, "ground_state": {"method": "r²SCAN", "program": "our DFT code", "energy_above_hull_meV_per_atom": 68, "magnetic_order": "ferrimagnetic"}, "repeats": [{"of": "Bader's analysis", "report": ["The program critic2 divided VASP's r²SCAN density of our DFT code's structure among the atoms by Bader's method.", "Bader charges, in e, as each element's mean: Mn +0.02, Ta +0.38 and Ga −0.41."]}], "run_times": {"this_property": ["Our DFT code, r²SCAN single point with Bader charges (4 atoms, 15×15×15 k-mesh, spin-polarised): 59 s on 4 vCPUs (Intel Xeon)."]}}